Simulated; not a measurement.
{"formula": "Ba2YGaTe5", "space_group": "Cmc2_1", "property": "relaxed structure and ground state", "method": {"name": "PBE0", "program": "dft", "in_general": "The crystal is relaxed with density functional theory in a plane-wave PAW code, using PBE0, a hybrid functional with a quarter of exact exchange, with spin. DFT starts from a learned potential's guess (PET-MAD or PET-OMat) where that lies near the starting structure, and from the starting structure too where the guess goes far. A few collinear magnetic orders are tried wherever a moment survives, and the relaxation keeps the starting symmetry unless such an order lowers it. All this is at 0 K, for perfectly ordered crystals, without zero-point energy, spin–orbit coupling, a Hubbard U or long-range dispersion forces. Here r²SCAN relaxes each crystal first and searches its magnetic orders. PBE0 then relaxes it again on a coarser k-mesh, and its energy is corrected to the usual mesh by the change that r²SCAN shows between the two. In HSE06, where we tested it, that leaves an error of about 2 meV per atom in an insulator, and up to 20 in a metal. Where both functionals give a crystal no moments and a gap of over 0.15 eV, and r²SCAN shows that the coarser mesh displaces its structure, that is corrected in the same way.", "caveats": ["PBE0 is meant for wide gaps. In our tests, those that it put under 5 eV were 0.5 eV too wide on average, though ZnO's and AgCl's were a little too narrow.", "Spin–orbit coupling, which is left out, may narrow this gap. In our tests on 257 tellurides, pooled over methods from PBE and r²SCAN to hybrids and G₀W₀, it took 0.2 eV off the gap in the median, and up to 0.6."]}, "structure": {"cell": {"a": 4.473, "b": 20.435, "c": 14.213}, "sites": [["Ba", "4a", 0, 0.1218, 0], ["Ba", "4a", 0, 0.126, 0.3621], ["Y", "4a", 0, 0.2052, 0.661], ["Ga", "4a", 0, 0.4383, 0.2572], ["Te", "4a", 0, 0.0478, 0.65], ["Te", "4a", 0, 0.2954, 0.0161], ["Te", "4a", 0, 0.3128, 0.3143], ["Te", "4a", 0, 0.3513, 0.6796], ["Te", "4a", 0, 0.5003, 0.9154]], "relaxed_in": "PBE0", "starting_structure": "a measured one from the Crystallography Open Database", "before_relaxation": {"space_group": "Cmc2_1", "cell": {"a": 4.441, "b": 20.035, "c": 14.053}, "sites": [["Ba", "4a", 0, 0.1209, 0], ["Ba", "4a", 0, 0.1275, 0.3618], ["Y", "4a", 0, 0.2049, 0.6622], ["Ga", "4a", 0, 0.4413, 0.2583], ["Te", "4a", 0, 0.0449, 0.6501], ["Te", "4a", 0, 0.296, 0.0171], ["Te", "4a", 0, 0.3128, 0.3164], ["Te", "4a", 0, 0.3527, 0.6797], ["Te", "4a", 0, 0.4982, 0.919]]}}, "values": {"volume_Å3_per_atom": 36.09, "density_g_per_cm3": 5.48, "formation_energy_eV_per_atom": -1.547, "band_gap_eV": 1.78, "least_direct_gap_eV": 1.78, "magnetic_order": "none"}, "measured": ["Measured at 153 K: a = 4.441 Å, b = 20.035 Å and c = 14.053 Å (Yin et al., Inorganic Chemistry, 2012; COD 4330899). The relaxed volume is 3.9% larger. In the measured cell, the relaxed fractional coordinates put every atom within 0.06 Å of its measured place."], "notes_on_the_results": {"notes": ["Relaxed Ba₂YGaTe₅: space group Cmc2_1, 18 atoms in the primitive cell, 36.09 Å³ per atom, 5.48 g/cm³", "Neighbours: Ba1 has 8 Te at 3.44 to 4.07 Å. Ba2 has 7 Te at 3.46 to 3.88 Å [1 more Te at 4.39 Å]. Y has 6 Te at 3.00 to 3.22 Å [YTe₆ octahedron, angles 85 to 95°]. Ga has 4 Te (1 at 2.58, 1 at 2.69 and 2 at 2.72 Å) [GaTe₄ tetrahedron, angles 102 to 116°]. Te1 has 2 Ga at 2.72 Å (111° apart), 1 Y at 3.22 Å and 1 Ba at 4.07 Å. Te2 has 2 Y at 3.04 Å (95° apart) and 3 Ba (2 at 3.52 and 1 at 3.56 Å). Te3 has 1 Ga at 2.69 Å, 2 Y at 3.14 Å and 3 Ba (2 at 3.71 and 1 at 3.88 Å). Te4 has 1 Y at 3.00 Å and 4 Ba (2 at 3.44 and 2 at 3.46 Å). Te5 has 1 Ga at 2.58 Å and 4 Ba (2 at 3.50 and 2 at 3.55 Å). The shortest Y–Ga distance is 3.93 Å.", "Formation energy: −1.547 eV per atom, from bcc Ba (space group Im-3m), hcp Y (space group P6_3/mmc, ferromagnetic in the lowest state that our search found in PBE0, unlike the real metal), α-Ga (space group Cmce) and trigonal Te (space group P3_121).", "Magnetism: no moments.", "r²SCAN had relaxed the crystal to 36.34 Å³ per atom.", "Band gap (PBE0): 1.78 eV, direct, at Γ. Spin–orbit coupling, which is left out, may narrow this gap. In our tests on 257 tellurides, pooled over methods from PBE and r²SCAN to hybrids and G₀W₀, it took 0.2 eV off the gap in the median, and up to 0.6. On this structure r²SCAN's gap is 0.80 eV, and direct. PBE0 is meant for wide gaps. In our tests, those that it put under 5 eV were 0.5 eV too wide on average, though ZnO's and AgCl's were a little too narrow."]}, "run_times": {"this_calculation": ["r²SCAN single point, 2 runs (18 atoms, 20 k-points): 39 s and 77 s (spin-polarised) on 4 vCPUs (Intel Xeon).", "r²SCAN single point, 2 runs (18 atoms, 80 k-points): 25 to 26 s each on 16 vCPUs.", "r²SCAN relaxation, 2 runs (18 atoms): 30 s (40 k-points, 7 steps) and 33 s (81 k-points, 2 steps) on 16 vCPUs.", "PBE0 relaxation (18 atoms, 20 k-points, 7 steps): 1.9 min on 32 vCPUs (AMD EPYC).", "r²SCAN single point with band energies, 2 runs (18 atoms, 40 k-points): 35 s (bands at 16 k-points) and 61 s (bands at 66 k-points) on 16 vCPUs (Intel Xeon).", "PBE0 single point (18 atoms, 24 k-points): 34 s on 32 vCPUs (Intel Xeon).", "PBE0 single point with band energies (18 atoms, 24 k-points, bands at 1 k-point): 44 s on 32 vCPUs (AMD EPYC).", "Together these used 2.8 vCPU-hours."]}}